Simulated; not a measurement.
{"series": "CH3C(CH)C(CH2)CH3* + O* → CH3C(C)C(CH2)CH3* + OH*, on the clean faces of conductors", "what_changes": "the face", "about": "These values are gathered from the members' own records, and the series may have further members that aren't given here. A pair of members is compared in the methods that have both. The methods disagree on it if two put it in opposite orders, each by more than any stated margin, and it's otherwise too close to tell if one is within that margin. Signs are counted likewise. A percentage is null where the mean size is within the margin. Agreement between methods doesn't show that they're right.", "quantities": [{"quantity": "the reaction's energy, in eV", "methods_and_checks": ["Plane-wave PAW DFT. rev-vdW-DF2 made the structures and vibrations, from starts that learned potentials proposed, and r²SCAN+rVV10, optB88-vdW and RPBE are single points on those structures. optB88-vdW is close kin to rev-vdW-DF2, so their agreement shows little, and RPBE has no dispersion, so it binds large fragments too weakly. A star marks what is adsorbed. Each fragment is alone in its cell on a clean face, where a film that grows is crowded and rough. Energies are electronic, with no zero-point energy unless they say so. Against 9 binding energies of H, O and small molecules on Ru, Rh and Ir, derived from measurements, the mean absolute error was 0.33 eV (29% of the mean size) in rev-vdW-DF2, 0.49 (43%) in r²SCAN+rVV10, 0.33 (29%) in optB88-vdW and 0.29 (25%) in RPBE. In rev-vdW-DF2, all of them were too strong. RPBE's error is mostly that of NH₃ and two alkanes, which it binds too weakly or not at all. In rev-vdW-DF2, 7 differences between them of over 0.2 eV (0.61 on average) were 25% off, and 100% had the right sign. So rev-vdW-DF2 missed our pass mark (0.2 eV and 25%, with differences under 50% off and 85% right in sign). Trends between faces are barely tested. No measured case had a halogen, a precursor or a large ligand, or was on Mo or a compound."], "members": [{"member": "Ru(0001)", "rev-vdW-DF2": 0.4, "r²SCAN+rVV10": 0.44, "optB88-vdW": 0.39, "RPBE": 0.34}, {"member": "Ru(10-15)", "rev-vdW-DF2": -0.39, "r²SCAN+rVV10": -0.44, "optB88-vdW": -0.39, "RPBE": -0.38}], "agreement": {"margin": 0.05, "all methods but RPBE": {"on_each_member's_sign": {"agree": 2, "disagree": 0}, "on_each_pair's_order": {"agree": 1, "disagree": 0}}, "all methods": {"on_each_member's_sign": {"agree": 2, "disagree": 0}, "on_each_pair's_order": {"agree": 1, "disagree": 0}}, "r²SCAN+rVV10 against rev-vdW-DF2": {"on_each_member's_sign": {"agree": 2, "disagree": 0}, "on_each_pair's_order": {"agree": 1, "disagree": 0}, "mean_difference": -0.005, "mean_absolute_difference_as_percent_of_the_mean_size": 11.4, "mean_absolute_difference_in_changes_between_members_as_percent_of_their_mean_size": 11.4}, "optB88-vdW against rev-vdW-DF2": {"on_each_member's_sign": {"agree": 2, "disagree": 0}, "on_each_pair's_order": {"agree": 1, "disagree": 0}, "mean_difference": -0.005, "mean_absolute_difference_as_percent_of_the_mean_size": 1.3, "mean_absolute_difference_in_changes_between_members_as_percent_of_their_mean_size": 1.3}, "RPBE against rev-vdW-DF2": {"on_each_member's_sign": {"agree": 2, "disagree": 0}, "on_each_pair's_order": {"agree": 1, "disagree": 0}, "mean_difference": -0.025, "mean_absolute_difference_as_percent_of_the_mean_size": 8.9, "mean_absolute_difference_in_changes_between_members_as_percent_of_their_mean_size": 8.9}}}, {"quantity": "the barrier, as the rise from the reactants to the highest of them, the top and the products, in eV", "methods_and_checks": ["Plane-wave PAW DFT. rev-vdW-DF2 made the structures and vibrations, from starts that learned potentials proposed, and r²SCAN+rVV10, optB88-vdW and RPBE are single points on those structures. optB88-vdW is close kin to rev-vdW-DF2, so their agreement shows little, and RPBE has no dispersion, so it binds large fragments too weakly. A star marks what is adsorbed. Each fragment is alone in its cell on a clean face, where a film that grows is crowded and rough. Energies are electronic, with no zero-point energy unless they say so. Against 15 barriers of small molecules on Ru, Rh, Ir and NiAl, derived from measurements (three are those of functionals that match molecular beams, one of them RPBE), the mean absolute error was 0.41 eV (46% of the mean size) in rev-vdW-DF2, 0.50 (55%) in r²SCAN+rVV10, 0.35 (39%) in optB88-vdW and 0.16 (18%) in RPBE. On average rev-vdW-DF2 put the 7 from the gas 0.56 eV (77%) too low, the 5 splittings on the surface 0.29 eV (31%) too low and the 3 recombinations 0.28 eV (22%) too high. In rev-vdW-DF2, 29 differences between them of over 0.2 eV (0.87 on average) were 58% off, and 86% had the right sign. So rev-vdW-DF2 missed our pass mark (0.2 eV and 25%, with differences under 50% off and 85% right in sign). RPBE met it. Trends between faces are barely tested. No measured case had a halogen, a precursor or a large ligand, or was on Mo or a silicide."], "members": [{"member": "Ru(0001)", "rev-vdW-DF2": 1.45, "r²SCAN+rVV10": 1.57, "optB88-vdW": 1.48, "RPBE": 1.42}, {"member": "Ru(10-15)", "rev-vdW-DF2": 1.03, "r²SCAN+rVV10": 1.19, "optB88-vdW": 1.04, "RPBE": 1.01}], "agreement": {"margin": 0.05, "all methods but RPBE": {"on_each_member's_sign": {"agree": 2, "disagree": 0}, "on_each_pair's_order": {"agree": 1, "disagree": 0}}, "all methods": {"on_each_member's_sign": {"agree": 2, "disagree": 0}, "on_each_pair's_order": {"agree": 1, "disagree": 0}}, "r²SCAN+rVV10 against rev-vdW-DF2": {"on_each_member's_sign": {"agree": 2, "disagree": 0}, "on_each_pair's_order": {"agree": 1, "disagree": 0}, "mean_difference": 0.14, "mean_absolute_difference_as_percent_of_the_mean_size": 11.3, "mean_absolute_difference_in_changes_between_members_as_percent_of_their_mean_size": 9.5}, "optB88-vdW against rev-vdW-DF2": {"on_each_member's_sign": {"agree": 2, "disagree": 0}, "on_each_pair's_order": {"agree": 1, "disagree": 0}, "mean_difference": 0.02, "mean_absolute_difference_as_percent_of_the_mean_size": 1.6, "mean_absolute_difference_in_changes_between_members_as_percent_of_their_mean_size": 4.8}, "RPBE against rev-vdW-DF2": {"on_each_member's_sign": {"agree": 2, "disagree": 0}, "on_each_pair's_order": {"agree": 1, "disagree": 0}, "mean_difference": -0.025, "mean_absolute_difference_as_percent_of_the_mean_size": 2.0, "mean_absolute_difference_in_changes_between_members_as_percent_of_their_mean_size": 2.4}}}]}